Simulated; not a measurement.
{"material": "AlN with In on 8.33% of the cation sites, as a (0001) film at +1% biaxial strain", "wanted": "its permittivity, stiffness and piezoelectric constants", "series": ["AlN with 4 X on cation sites, in a cell of 48 formula units, as a film at +1% strain: the element X changes", "AlN with 4 In on cation sites, in a cell of 48 formula units, as a film: the strain changes", "AlN with n In on cation sites, in a cell of 48 formula units, as a film at +1% strain: the number n changes"], "method": "Plane-wave PAW DFT in our DFT code, at 0 K, in a neutral periodic cell of 48 formula units, Al44In4N48, with a smooth cutoff centred at 570 eV (510 in HSE06). Structures were searched with the learned potential PET-MAD, and relaxed on the forces of r²SCAN+rVV10. The cations are in one fixed quasi-random arrangement. The film is a bulk cell with no surfaces, whose plane is held at this strain from the same composition's stress-free wurtzite phase (positive is tensile). Its height is free. Values in r²SCAN, PBEsol and LDA are each relaxed again in that functional, on its own lattice. Gaps are between the last filled and the first empty level on four k-points that include Γ, after a search for lower electronic states, and HSE06's are on the r²SCAN+rVV10 structures. Optical permittivities and Born charges are by perturbation theory, on k-points that our DFT code refines. The ions' harmonic response, the stiffness and the Berry phases are by finite differences on the k-point (¼, ¼, ¼).", "definitions": "Permittivities are relative and at fixed strain, stiffnesses are at fixed field, and piezoelectric constants are the proper ones. All are those of one domain, with no part from moving walls, hopping defects or a change of phase. Axis 3 is c, from a cation to the anion that it bonds along c, and the tensors are averaged about it. d33f = e33/C33 and e31f = e31 − e33·C13/C33 are a clamped film's, kt² = e33²/(e33² + ε₀·ε33·C33), and the sound speed is the longitudinal one at open circuit. Stiffnesses are the slopes of the stress in the strained state, and C13 is that of σ3. The effective polar frequency is that at which one vibration with all the Born charges' strength would give the ions' part of the permittivity. The shifts are means along axis 3, for a field or a strain along it, and linearity is tested only there. Coordinations are Hoppe's effective ones.", "known_errors": ["Mean errors of r²SCAN+rVV10 against measurements at room temperature, with marks that were set beforehand: undoped wurtzites' stiffness, 5% on 15 values (mark 10%); undoped wurtzites' piezoelectric constants, 17% on 6 values (mark 20%); undoped wurtzites' static permittivity, 8% on 5 values (mark 15%); AlScN's stiffness, 5% on 14 values (mark 10%) and 8% on 6 changes with doping (mark 50%); AlScN's piezoelectric constants e, 10% on 11 values (mark 20%) and 22% on 2 changes with doping (mark 50%); AlScN's piezoelectric constants d, 13% on 7 values (mark 30%); d33 in wurtzite alloys other than AlScN, 57% on 4 values (mark 30%), which misses; their gain in d33, 37% on 6 changes with doping (mark 50%); AlN alloys' coupling, 36% on 7 values (mark 30%) and 65% on 2 changes with doping (mark 50%), which misses; AlN alloys' sound speed, 6% on 5 values (mark 7%) and 20% on 3 changes with doping (mark 50%); AlN alloys' static permittivity, 19% on 8 values (mark 20%); wurtzites' optical permittivity, 12% on 11 values (mark 10%) and 37% on 5 changes with doping (mark 50%), which misses.", "For AlN and its alloys alone, the sizes were off by these amounts: static permittivity −35 to +15% (9 values); constants e −13 to +24% (14 values); constants d −22 to +28% (9 values); coupling −4 to +94% (7 values); stiffness −16 to +14% (19 values); optical permittivity −6 to −3% (3 values).", "Most alloys' measured values are films' or resonators', and laboratories differ by up to about half, so that error may not all be the method's. Strained films, GaN's piezoelectric constants and hosts other than AlN, GaN and ZnO weren't checked against measurements.", "Against denser k-meshes, in three alloys, the semilocal permittivities, stiffnesses and e33 moved by 0.2% at most, and the shears' e by under 2%.", "In 8 polar cells VASP, along our DFT code's patterns of shifts, differed on average by 12.6% in the ions' part of ε33, 1.2% in e33 and 0.3% in C33.", "In 12 nitride alloys, the standard deviation between two or three quasi-random arrangements was 0 to 8% in e33, 1 to 12% in d33f and 0 to 5% in ε33."], "phases": {"wurtzite": {"static_permittivity_33": {"r²SCAN+rVV10": 9.66, "r²SCAN": 9.68, "PBEsol": 10.35, "LDA": 10.05}, "static_permittivity_11": {"r²SCAN+rVV10": 8.26, "r²SCAN": 8.29, "PBEsol": 8.78, "LDA": 8.55}, "optical_permittivity_33": {"r²SCAN+rVV10": 4.58, "r²SCAN": 4.57, "PBEsol": 5.0, "LDA": 4.89}, "optical_permittivity_11": {"r²SCAN+rVV10": 4.42, "r²SCAN": 4.4, "PBEsol": 4.79, "LDA": 4.69}, "e33_C_per_m2": {"r²SCAN+rVV10": 1.63, "r²SCAN": 1.57, "PBEsol": 1.68, "LDA": 1.74}, "e31_C_per_m2": {"r²SCAN+rVV10": -0.54, "r²SCAN": -0.51, "PBEsol": -0.57, "LDA": -0.6}, "e15_C_per_m2": {"r²SCAN+rVV10": -0.27, "r²SCAN": -0.25, "PBEsol": -0.29, "LDA": -0.31}, "d33f_pm_per_V": {"r²SCAN+rVV10": 4.72, "r²SCAN": 4.57, "PBEsol": 5.29, "LDA": 5.21}, "e31f_C_per_m2": {"r²SCAN+rVV10": -1.04, "r²SCAN": -0.98, "PBEsol": -1.12, "LDA": -1.17}, "thickness_coupling_kt2_percent": {"r²SCAN+rVV10": 8.2, "r²SCAN": 7.7, "PBEsol": 8.9, "LDA": 9.3}, "C33_GPa": {"r²SCAN+rVV10": 345, "r²SCAN": 344, "PBEsol": 319, "LDA": 334}, "C11_GPa": {"r²SCAN+rVV10": 368, "r²SCAN": 367, "PBEsol": 342, "LDA": 359}, "C12_GPa": {"r²SCAN+rVV10": 124, "r²SCAN": 121, "PBEsol": 119, "LDA": 127}, "C13_GPa": {"r²SCAN+rVV10": 105, "r²SCAN": 103, "PBEsol": 104, "LDA": 109}, "C44_GPa": {"r²SCAN+rVV10": 116, "r²SCAN": 117, "PBEsol": 106, "LDA": 110}, "sound_speed_along_c_km_per_s": {"r²SCAN+rVV10": 10.1, "r²SCAN": 10.09, "PBEsol": 9.78, "LDA": 9.92}, "gap_eV": {"r²SCAN+rVV10": 3.85, "r²SCAN": 3.86, "PBEsol": 3.2, "LDA": 3.44, "HSE06": 4.62}, "lattice_constants_A": {"r²SCAN+rVV10": [3.17, 5.007], "r²SCAN": [3.174, 5.015], "PBEsol": [3.178, 5.016], "LDA": [3.152, 4.977]}, "what_explains_them_in_r²SCAN+rVV10": {"c_over_a": 1.58, "mean_u": 0.384, "least_and_most_buckling_of_a_column_A": [0.47, 0.63], "volume_per_cation_site_A3": 21.78, "density_g_per_cm3": 3.683, "by_element": {"Al": {"coordination": 4.0, "bond_A": 1.904, "bader_charge_e": 2.5, "born_charge_11_33_e": [2.55, 2.7], "shift_against_N_pm_per_MV_per_cm": 0.22, "shift_against_N_pm_per_percent_of_strain": 0.95}, "In": {"coordination": 4.0, "bond_A": 2.116, "bader_charge_e": 1.56, "born_charge_11_33_e": [2.62, 2.85], "shift_against_N_pm_per_MV_per_cm": 0.29, "shift_against_N_pm_per_percent_of_strain": 1.79}, "N": {"coordination": 3.9, "bond_A": 1.912, "bader_charge_e": -2.42, "born_charge_11_33_e": [-2.56, -2.72]}}, "mean_stress_in_the_plane_GPa": 4.4, "effective_polar_frequency_11_33_per_cm": [638, 590], "ions'_part_of_the_permittivity_33": {"linear": 5.08, "between fields of ±1 MV/cm": 5.07}, "with_the_ions_clamped": {"e33_C_per_m2": -0.43, "C33_GPa": 442}, "ions'_part_of_e33_C_per_m2": {"linear": 2.05, "between strains of ±0.5%": 2.05}}}}, "changes": {"from": "AlN with In on 8.33% of the cation sites, as a (0001) film at 0% biaxial strain", "the wurtzite phase's static permittivity along c": {"r²SCAN+rVV10": 0.2, "r²SCAN": 0.19, "PBEsol": 0.23, "LDA": 0.22, "methods_agree_on_the_sign": "yes"}, "the wurtzite phase's e33, in C/m²": {"r²SCAN+rVV10": 0.19, "r²SCAN": 0.17, "PBEsol": 0.19, "LDA": 0.19, "methods_agree_on_the_sign": "yes"}, "the wurtzite phase's d33 with its plane clamped, in pm/V": {"r²SCAN+rVV10": 0.84, "r²SCAN": 0.81, "PBEsol": 0.97, "LDA": 0.94, "methods_agree_on_the_sign": "yes"}, "the wurtzite phase's thickness coupling kt², in %": {"r²SCAN+rVV10": 1.9, "r²SCAN": 1.8, "PBEsol": 2.2, "LDA": 2.2, "methods_agree_on_the_sign": "yes"}, "the wurtzite phase's C33, in GPa": {"r²SCAN+rVV10": -27, "r²SCAN": -27, "PBEsol": -26, "LDA": -28, "methods_agree_on_the_sign": "yes"}}, "r²SCAN+rVV10_structure_of_the_wurtzite_phase": {"cell_A": [[9.509, 0.0, 0.0], [0.0, 10.98, 0.0], [0.0, 0.0, 10.013]], "fractional_positions": {"Al": "0.9989 0.0016 0.9999; 0.1652 0.2501 0.9998; 0.0009 0.1666 0.2498; 0.1616 0.4157 0.2464; 0.9957 0.9997 0.4999; 0.1619 0.2511 0.4998; 0.9999 0.1668 0.7493; 0.1613 0.4169 0.7548; 0.9984 0.5006 0.9999; 0.1647 0.7497 0.0006; 0.0024 0.6669 0.2499; 0.1623 0.9161 0.2454; 0.9952 0.4989 0.5003; 0.1615 0.7520 0.4998; 0.0009 0.6660 0.7496; 0.1629 0.9163 0.7552; 0.3326 0.0002 0.0003; 0.5007 0.2472 0.0049; 0.3308 0.1694 0.2465; 0.5031 0.4112 0.2466; 0.5047 0.2464 0.4954; 0.3313 0.1643 0.7542; 0.3310 0.5014 0.0057; 0.4981 0.7515 0.9961; 0.3298 0.6727 0.2473; 0.5007 0.9193 0.2458; 0.5030 0.7525 0.5052; 0.3290 0.6719 0.7543; 0.5016 0.9171 0.7549; 0.6683 0.0003 0.9997; 0.8338 0.2493 0.9996; 0.6690 0.1644 0.2495; 0.8362 0.4121 0.2501; 0.6721 0.9982 0.4996; 0.8336 0.2487 0.4992; 0.6685 0.1619 0.7493; 0.8375 0.4155 0.7507; 0.6696 0.4979 0.0012; 0.8371 0.7521 0.9963; 0.8369 0.9198 0.2493; 0.6748 0.4986 0.5020; 0.8358 0.7510 0.5046; 0.6703 0.6693 0.7504; 0.8351 0.9175 0.7504", "In": "0.3324 0.0000 0.4977; 0.5004 0.4138 0.7516; 0.3313 0.5016 0.4920; 0.6671 0.6682 0.2490", "N": "0.0000 0.0034 0.1894; 0.1646 0.2505 0.1887; 0.9990 0.1646 0.4418; 0.1467 0.4098 0.4338; 0.0003 0.0011 0.6916; 0.1670 0.2506 0.6926; 0.9999 0.1670 0.9399; 0.1652 0.4168 0.9457; 0.9975 0.5012 0.1898; 0.1643 0.7499 0.1894; 0.9983 0.6644 0.4422; 0.1476 0.9109 0.4338; 0.9997 0.4996 0.6916; 0.1643 0.7529 0.6915; 0.0008 0.6657 0.9394; 0.1645 0.9164 0.9455; 0.3311 0.0018 0.1937; 0.5011 0.2448 0.1932; 0.3313 0.1844 0.4344; 0.5193 0.4098 0.4380; 0.3312 0.9973 0.7109; 0.4996 0.2306 0.6845; 0.3330 0.1680 0.9446; 0.4987 0.4156 0.9633; 0.3326 0.5012 0.1991; 0.4850 0.7590 0.1824; 0.3337 0.6877 0.4360; 0.5181 0.9106 0.4347; 0.3157 0.5094 0.7034; 0.4990 0.7508 0.6967; 0.3314 0.6675 0.9439; 0.5013 0.9185 0.9438; 0.6691 0.9996 0.1895; 0.8352 0.2474 0.1908; 0.6702 0.1628 0.4400; 0.8345 0.4140 0.4406; 0.6682 0.9968 0.6914; 0.8328 0.2491 0.6910; 0.6668 0.1667 0.9408; 0.8344 0.4151 0.9406; 0.6706 0.4844 0.1876; 0.8506 0.7593 0.1846; 0.6684 0.6660 0.4612; 0.8342 0.9149 0.4410; 0.6835 0.5065 0.6901; 0.8368 0.7524 0.6949; 0.6676 0.6665 0.9439; 0.8340 0.9184 0.9399"}}, "run_times": ["one phase's search with PET-MAD, and its r²SCAN+rVV10 relaxations in our DFT code (96 atoms): 124 s on 4 vCPUs (AMD EPYC).", "one phase's search with PET-MAD, and its r²SCAN+rVV10 relaxations in our DFT code (96 atoms): 125 s on 8 vCPUs (AMD EPYC).", "one phase's r²SCAN+rVV10 relaxations in our DFT code as a clamped film, with starts and steps from PET-MAD (96 atoms): 159 s on 8 vCPUs (AMD EPYC).", "r²SCAN+rVV10 relaxations and responses to fields and strains, for 1 phase, in our DFT code (96 atoms): 46 s on one H200.", "the phases relaxed again in r²SCAN, in our DFT code, with steps from PET-MAD (96 atoms): 107 s on 8 vCPUs (AMD EPYC).", "r²SCAN relaxations and responses to fields and strains, for 1 phase, in our DFT code (96 atoms): 29 s on one H200.", "the phases relaxed again in PBEsol, in our DFT code, with steps from PET-MAD (96 atoms): 67 s on 8 vCPUs (AMD EPYC).", "PBEsol relaxations and responses to fields and strains, for 1 phase, in our DFT code (96 atoms): 29 s on one H200.", "the phases relaxed again in LDA, in our DFT code, with steps from PET-MAD (96 atoms): 81 s on 8 vCPUs (AMD EPYC).", "LDA relaxations and responses to fields and strains, for 1 phase, in our DFT code (96 atoms): 25 s on one H200.", "HSE06 single points in our DFT code, with a search for lower electronic states (96 atoms): 11 s on one H200."]}